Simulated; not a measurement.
{"formula": "CaGe4O9", "space_group": "C2", "property": "point defect", "of": {"defect": "interstitial Ge"}, "method": {"name": "HSE06 supercell at one k-point, with the atoms held where r²SCAN left them after a search in PBEsol, and corrected for its size", "program": "VASP 6.6.1, with our DFT code for the band gap and the permittivities, and pydefect 0.10.1 for the correction", "known_error": "This sort of defect wasn't checked systematically, but donors' levels deeper than 0.1 eV were 0.3 eV from measured ones on average, and anion vacancies' 0.5 eV."}, "notes": ["Charges from +4 to −2 were calculated, in a supercell of 70 atoms whose images lie 10.1 Å apart. There, at one mean-value k-point, away from Γ, VASP relaxed 27 defect structures with PBEsol, and then, with r²SCAN, the best at each charge that the defect held. A relaxation stops, often at its first step in the second functional, once it is predicted to gain under 4 meV more in the first or 8 meV in the second, and that gain is counted. One that runs out of steps may have up to 50 meV left. The size correction (after Kumagai and Oba) uses a static permittivity of 11.2 to 12.0 by axis.", "Each charge's spin was chosen at a k-point that splits degenerate levels, and in PBEsol unless another came close there, so a higher one may be the true one. Only its likeliest places were calculated, so a lower one may have been missed. Only the nearest neighbours are listed, so longer bonds may be left out.", "The remaining notes are on the crystal's structure and ground state.", "The gap in r²SCAN is typically 20 to 30% too narrow, by our tests."], "caution": "Some of these results are doubtful; see the notes after them.", "values": {"host_band_gap_eV": 5.17, "stable_charges": null, "transition_levels": [{"charges": "+4/+2", "above_valence_band_eV": 1.61, "below_conduction_band_eV": 3.55}, {"charges": "+2/+1", "above_valence_band_eV": 4.16, "below_conduction_band_eV": 1.0}, {"charges": "+1/-2", "above_valence_band_eV": null, "below_conduction_band_eV": null}]}, "structure": {"cell": {"a": 7.208, "b": 11.119, "c": 4.715, "beta": 116.13}, "sites": [["Ca", "2a", 0, 0, 0], ["Ge", "2a", 0, 0.6865, 0], ["Ge", "2b", 0, 0.5105, 0.5], ["Ge", "4c", 0.2249, 0.286, 0.3173], ["O", "2a", 0, 0.2295, 0], ["O", "4c", 0.1051, 0.8168, 0.8467], ["O", "4c", 0.1441, 0.5718, 0.8755], ["O", "4c", 0.2017, 0.4211, 0.4918], ["O", "4c", 0.2218, 0.6731, 0.4023]], "relaxed_in": "r²SCAN", "starting_structure": "a calculated one from the Open Quantum Materials Database"}, "ground_state": {"method": "r²SCAN", "program": "our DFT code", "energy_above_hull_meV_per_atom": 27, "magnetic_order": "none"}, "notes_on_the_results": {"notes": ["VASP then ran HSE06 on seven of the defect's structures and on the perfect cell, with the atoms held. Those are the states that were stable in r²SCAN or might become so, and the hybrid hasn't tested any other charge. The valence-band top is the perfect cell's highest level, moved by r²SCAN's step from its k-point to the true top, and the gap of 5.2 eV is HSE06's by our DFT code.", "The study in r²SCAN has these doubts. The closed shell at a charge of 0 came out unstable beside a stable open one, from whose structure it wasn't started. So a lower form or spin of it may have been missed, and its energy and levels aren't settled. The hybrid ran only on its structures, so a level beside a charge of 0 isn't settled here either.", "As the Fermi level rises through the gap, the defect's charge seems to go from +4 to +2, then +1, then −2. (+4/+2) lies 1.61 eV above the valence-band top and 3.55 eV below the conduction-band bottom. It takes more than one electron at once (negative U), and there the charge +3 lies 0.51 eV higher. (+2/+1) lies 4.16 eV above the valence-band top and 1.00 eV below the conduction-band bottom. (+1/−2) isn't settled, and came out 4.67 eV above the valence-band top and 0.49 eV below the conduction-band bottom. It takes more than one electron at once (negative U), and there the charge 0 lies 0.27 eV higher and −1 lies 0.08 eV higher.", "Counting from the valence-band top, the study from r²SCAN's energies, in the same gap, has (+4/+2) at 1.53 eV; (+2/+1) at 4.12 eV; (+1/−2) at 4.59 eV. Not all of that study's levels are settled.", "At a charge of +2, it has 3 O at 1.97 to 2.14 Å, and one Ca atom has moved 1.5 Å away from it. At a charge of +1, with one unpaired electron and 70% of the atoms' spin on one Ge, it has 2 O at 2.08 Å. At a charge of +4, it has 5 O at 1.82 to 1.88 Å. At a charge of −2, it has 2 O at 2.33 Å and 2 Ge at 2.48 Å, and 2 O atoms have moved 0.7 Å away from it.", "At a charge of +2 and −2 at least one starting structure didn't settle, or rearranged the whole cell, and is left out.", "HSE06 often makes so wide a gap too narrow, by a few tenths of an eV or, in the widest, by over 2 eV, so levels may lie further from one edge or both than is given, and one just inside the true gap may be missed."]}, "run_times": {"this_property": ["Our DFT code, r²SCAN single point (14 atoms, 60 k-points): 13 s on 4 vCPUs (AMD EPYC).", "Our DFT code, HSE06 single point with band energies (14 atoms, 36 k-points, bands at 3 k-points): 48 s on 16 vCPUs (AMD EPYC).", "Our DFT code, r²SCAN single point with band energies (14 atoms, 105 k-points, bands at 4 k-points): 20 s on 4 vCPUs (AMD EPYC).", "Our DFT code, r²SCAN DFPT Γ-point phonons, permittivity and Born charges with their ground state (14 atoms, 60 k-points, further k-points of its own for the field's response): 36 s on 16 vCPUs (AMD EPYC).", "pydefect, finite-size charge corrections, 35 runs: 2 to 3 s each on 4 vCPUs (AMD EPYC), summing to 74 s.", "Its runs, timed or not, include those on the perfect crystal, and the semilocal search for the defect's structures."]}}